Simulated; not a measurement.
{"material": "amorphous Si₈₄Ca₁₆ oxynitride with 18% N", "nominal_atomic_percent": {"Ca": 5.95, "N": 11.3, "O": 51.49, "Si": 31.25}, "how_its_cells_were_made": "The learned potential PET-MAD-S 1.6 cooled 6 melts of about 101 atoms (starting temperature 3800 to 4400 K) at 83 to 96 K/ps, with its pressure corrected to DFT's, to 45% of their starting temperature, and then to 300 K in a few ps. VASP, in r²SCAN+rVV10 without spin, then relaxed each glass's atoms and volume at 0 K. Springs kept the hot anions from pairing. So fast a quench leaves more disorder than a real glass has, and the composition may really crystallise or unmix.", "cell": "Number 1 of 6. One cell's values scatter about the glass's.", "atoms_in_the_cell": {"Ca": 6, "N": 12, "O": 52, "Si": 32}, "structure": {"method": "A learned potential's quench, last relaxed in r²SCAN+rVV10 by our DFT code.", "cubic_cell_side_angstrom": 11.214, "positions_angstrom": {"Ca": [[5.81, 6.6, 3.78], [2.03, 0.71, 4.87], [10.64, 0.73, 7.11], [4.4, 9.26, 10.3], [7.83, 3.9, 5.66], [4.68, 2.41, 6.47]], "N": [[6.1, 4.56, 2.6], [2.42, 0.25, 9.92], [2.95, 8.89, 0.93], [5.76, 4.62, 6.85], [4.7, 6.96, 7.22], [3.5, 5.22, 4.97], [10.26, 1.72, 2.6], [0.74, 10.75, 1.76], [9.8, 10.23, 3.37], [1.37, 6.63, 3.95], [8.1, 6.52, 2.71], [0.17, 1.54, 0.06]], "O": [[9.99, 6.07, 4.9], [4.82, 1.3, 10.71], [6.33, 7.93, 9.94], [6.15, 2.38, 4.53], [8.79, 3.72, 3.68], [2.45, 2.71, 5.66], [8.99, 8.59, 9.54], [6.68, 1.75, 2.29], [1.63, 1.94, 2.59], [4.19, 2.55, 2.83], [4.14, 6.93, 11.02], [10.65, 4.08, 1.59], [0.14, 8.8, 5.1], [0.17, 4.05, 3.94], [8.68, 8.19, 4.71], [4.15, 0.37, 5.5], [10.23, 6.33, 0.31], [2.88, 2.6, 0.49], [1.65, 6.53, 0.76], [6.62, 11.12, 6.35], [5.66, 5.46, 9.45], [6.14, 10.87, 3.88], [8.93, 1.97, 9.93], [11.0, 0.82, 5.0], [11.12, 8.2, 1.96], [8.27, 4.55, 0.67], [7.38, 6.05, 5.23], [0.19, 1.85, 8.93], [5.04, 9.09, 5.63], [9.67, 9.89, 0.55], [3.59, 9.53, 7.97], [2.47, 4.47, 2.49], [9.27, 10.17, 6.12], [6.45, 6.32, 0.75], [7.57, 6.58, 8.18], [8.78, 2.57, 7.3], [0.89, 5.03, 6.1], [8.38, 1.01, 4.41], [1.72, 0.14, 7.23], [10.94, 10.58, 9.5], [10.39, 4.07, 10.27], [3.16, 4.56, 7.34], [8.49, 0.17, 8.16], [2.61, 8.22, 5.84], [0.22, 8.33, 10.57], [6.54, 1.91, 8.72], [3.25, 0.16, 1.39], [5.97, 10.55, 9.49], [3.68, 6.73, 2.52], [2.24, 9.45, 3.53], [4.25, 0.9, 8.18], [7.34, 9.01, 7.61]], "Si": [[7.9, 10.39, 7.03], [0.22, 5.48, 4.68], [6.1, 5.89, 7.91], [0.24, 7.31, 0.62], [9.81, 9.28, 4.81], [2.29, 4.23, 6.0], [3.97, 8.44, 6.72], [5.68, 6.54, 10.63], [9.88, 0.67, 3.87], [10.2, 9.35, 10.32], [0.4, 1.23, 1.71], [9.83, 4.78, 0.41], [2.82, 2.95, 2.1], [4.3, 5.43, 6.51], [5.5, 0.81, 9.31], [7.61, 8.06, 8.87], [8.56, 6.61, 4.28], [0.74, 0.6, 9.94], [2.94, 11.11, 8.2], [10.45, 2.48, 10.15], [8.16, 1.76, 8.51], [10.17, 3.42, 3.01], [10.55, 9.74, 1.93], [3.33, 1.09, 0.04], [7.35, 5.37, 1.78], [1.59, 8.27, 4.55], [3.09, 7.27, 1.04], [5.41, 10.64, 5.33], [2.77, 5.72, 3.48], [2.32, 10.05, 1.9], [6.92, 1.09, 3.75], [5.77, 3.01, 2.92]]}}, "density": {"method": "The volume that VASP's r²SCAN+rVV10 gave after the learned potential's quench.", "known_error": "It was 4% from the measured density (root mean square) in 45 oxide glasses and dense films.", "g_per_cm3": 2.52}, "thermal_conductivity": {"method": "Calculated by the harmonic theory of Allen and Feldman, in r²SCAN+rVV10 without spin, by our plane-wave PAW DFT code. That relaxed the cell's atoms again at its volume, to 0.003 eV/Å, and found its force constants by perturbation theory, at 500 eV and Γ. They were interpolated to 4×4×4 wavevectors, with the long-ranged forces of the Born charges. A mode's diffusivity sums its couplings to the others by the heat flux, and we gave that sum's delta function a Gaussian's standard deviation of 1.5 meV, which is four spacings of the lower half of the modes. The modes have Bose–Einstein statistics, and the structure is frozen at every temperature. Anharmonicity, the long free paths of sound waves, any electrons' heat and a film's interfaces are left out.", "known_error": "It usually reads low, and it failed its check on films. For about 55 bulk oxide glasses at room temperature, it gave a median 0.8 of the measured value, and 0.65 to 1.1 for eight in ten. About a quarter of those were measured as diffusivities, which we multiplied by our own heat capacities. For 19 oxide and nitride films the median was 0.8 too, but that range was 0.5 to 1.6, and it predicted the changes between one laboratory's films no better than assuming none. In–Zn and In–Ga–Zn oxides read 0.45 to 0.75, and no oxide of Hf or Zr could be checked. Other temperatures are nearly unchecked, and the cold values can be much lower still, as Si₃N₄'s was at 100 K.", "at_300_k_w_per_m_k": 0.888, "along_x_y_and_z_at_300_k_w_per_m_k": [1.02, 0.887, 0.76], "by_temperature_w_per_m_k": {"100 K": 0.401, "150 K": 0.588, "200 K": 0.721, "250 K": 0.817, "300 K": 0.888, "400 K": 0.987, "500 K": 1.05, "600 K": 1.09}}, "dielectric_response": {"method": "Perturbation theory in r²SCAN+rVV10 by our DFT code, on a shifted 2×2×2 mesh, with the ions' part from the harmonic modes at Γ. One soft mode can dominate that part in a cell.", "known_error": "These weren't themselves checked against measurements. In 356 oxide cells both constants were a median 2% above those of a method in VASP, whose static constant erred by about 25% against measured oxides. That one was 1.6 to 1.8 times too high for five of nine films with much La or Zr, and only 0.4 to 0.6 of the four highest measured constants, those of Nb₂O₅, SrTa₂O₆, LaLuO₃ and a bismuth borate.", "electronic_dielectric_constant": 2.58, "static_dielectric_constant": 5.71, "mean_born_charges_e": {"Ca": 2.35, "N": -2.06, "O": -1.72, "Si": 3.13}}, "run_times": ["r²SCAN+rVV10 relaxation, perturbation theory with a field and Allen–Feldman sums in our DFT code (102 atoms): 452 s on 16 vCPUs (AMD EPYC)."]}